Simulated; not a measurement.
{"property": "adsorption energy", "adsorbate": "BuOH", "adsorbate_name": "butanol", "adsorbate_formula": "C4H10O", "surface": "Mo(110), with half a layer of O in threefold hollows (2×1)", "series": ["Adsorption of water and the alcohols, ROH, on Mo(110), with half a layer of O in threefold hollows (2×1), changing the group R", "Adsorption of butyl compounds, BuX, on Mo(110), with half a layer of O in threefold hollows (2×1), changing the head group X", "Adsorption of BuOH on metals with adsorbed O, changing the metal, with its usual cover of O", "Adsorption of BuOH on the metals, nitrides and oxides that meet in selective deposition, changing the surface"], "definition": "The energy of the slab with one adsorbate, less those of the relaxed clean slab and the free adsorbate, so that a negative one means binding. It has no zero-point, thermal or spin–orbit term.", "method": "Plane-wave PAW DFT, with a dipole correction and Gaussian smearing of 0.2 eV, extrapolated to none. r²SCAN+rVV10 relaxed the slabs at a cutoff of 570 eV with a Γ-centred 3×3 mesh. rev-vdW-DF2 and vdW-DF2 each relaxed the lowest structure and its references again, with no search of its own (so a looser form may be lower in it) and with the slab scaled to its own lattice, at 510 eV (570 for vdW-DF2). The free adsorbate is in a box, at Γ with 0.01 eV of smearing, relaxed from a conformer that the learned potential OrbMol chose. The DFT code's cutoffs are the middle of a smooth edge, and its single points have its search for lower electronic states. The slab's runs have no spin.", "slab": "The slab was cut from the bulk crystal, with 4 atomic layers. The lowest 2 are held at the bulk's places. Its cell has 64 Mo and 8 O, and one adsorbate on one side, which is 0.89 per nm².", "search": "The learned potential PET-MAD with D3 and another learned potential proposed poses from 240 starts and 48 further moves. DFT took a few steps in 10 trials, and went on to relax 5. The search was for the whole molecule, and didn't look for its reactions, whose products may lie much lower. Starts were put in contact, so a barrier may lie between the gas and a structure here.", "known_errors": "This sort of face wasn't checked against measurements. On others r²SCAN+rVV10 mostly bound small adsorbates too strongly, with mean errors of 23% for atoms, radicals and CO on bare metals, 31% for other molecules there and 41% on bare conducting compounds. Against the RPA on its own structures, on Cu, Ru, Mo and TiN, r²SCAN+rVV10 bound molecules more strongly by 0.42 eV on average (44%, in 38 cases), and atoms and radicals by 0.45 eV (12%, in 17). rev-vdW-DF2 did so by 21% and 13%. In 70 random cases, two searches that were at least as thorough as this one differed by over 0.05 eV in five (by up to 1.2 eV, or about 50%), and in a sixth only one of them found a minimum with the molecule whole. So a lower structure is missed in a few per cent or more. In 25 cases, 1.3 to 2 times the area moved the energy by 0.02 eV on average (1%), and 0.19 at most. On ten metallic faces two more held layers moved CO's and O's energies by 0.06 eV on average (2%), and by 0.13 at most.", "notes": ["The pattern of O is borrowed from W(110)."], "adsorption_energy_eV": {"r²SCAN+rVV10": -1.26, "rev-vdW-DF2": -1.07, "vdW-DF2": -0.92}, "agreement": "The 3 functionals agree on the sign. They span 0.34 eV, or 27% of r²SCAN+rVV10's value.", "log10_of_the_desorption_rate_per_s": {"about": "Only an estimate, which takes the binding energy for the barrier. Its prefactor of 1e16 per second is assumed, and could be off by two or three powers of ten. Each 0.1 eV of error in the energy is about another, and r²SCAN+rVV10 mostly binds too strongly, so the true rate is probably higher, and may lie outside the range. A reaction may come first.", "150 °C": {"r²SCAN+rVV10": 1, "range_over_the_functionals": [1, 5]}, "300 °C": {"r²SCAN+rVV10": 5, "range_over_the_functionals": [5, 8]}}, "in_r²SCAN+rVV10": {"geometry": {"about": "A bond here is a distance within 0.4 Å of the sum of two covalent radii, or 0.3 Å with H.", "binding": "Its O is bonded to 2 Mo of the surface.", "bonds_to_the_surface": {"adsorbate O (which had bonds to 1 C and 1 H) to surface Mo (which had 1 O among its neighbours)": {"ang": [2.36], "bond_index_ICOBI": [0.18]}, "adsorbate O (which had bonds to 1 C and 1 H) to surface Mo (which had 2 O among its neighbours)": {"ang": [2.47], "bond_index_ICOBI": [0.14]}}, "height_of_its_lowest_O_over_the_outermost_O_ang": 0.93, "its_most_changed_bonds_free_and_adsorbed_ang": {"C–O": [[1.427, 1.477]], "O–H": [[0.96, 0.972]], "C–H": [[1.099, 1.088], [1.098, 1.092], [1.092, 1.097], [1.095, 1.097]]}, "angles_free_and_adsorbed_deg": {"at its bonded O": [[108.3], [110.2]]}, "largest_move_in_the_slab_but_for_H_ang": {"Mo": 0.1}, "shortest_distance_to_its_periodic_images_ang": 6.1}, "parts_of_the_energy_eV": {"straining_the_slab": 0.1, "straining_the_adsorbate": 0.08, "between_its_periodic_images_without_the_slab": 0.0, "joining_the_two_in_those_shapes": -1.44}, "rVV10's_term_within_the_whole_eV": -0.47, "bader_charges_e": {"net_on_the_adsorbate's_atoms": 0.06, "at_its_closest_bonds_before_and_after": {"surface Mo (which had 1 O among its neighbours)": [0.37, 0.53], "adsorbate O (which had bonds to 1 C and 1 H)": [-1.12, -1.17], "surface Mo (which had 2 O among its neighbours)": [0.62, 0.7]}}, "dipole_of_the_free_adsorbate_debye": 1.44, "work_function_clean_and_covered_eV": [5.17, 4.19], "d_band_centre_of_the_clean_site_from_the_fermi_level_eV": {"Mo": -0.37}, "other_relaxed_structures": [{"binding": "Its O is bonded to 1 Mo of the surface.", "closest_bonds": ["adsorbate O (which had bonds to 1 C and 1 H) to surface Mo (which had 1 O among its neighbours), 2.26 Å"], "energy_from_the_same_zero_eV": -1.24}], "structure": {"about": "In Å, from the slab's nearest atom, with z along the outward normal.", "cell_ang": [[10.891, 0.0, 0.0], [-3.63, 10.268, 0.0], [0.0, 0.0, 29.0]], "adsorbate": ["C -1.45 3.17 3.31", "C -0.17 2.41 3.00", "C 0.93 3.33 2.49", "C 2.19 2.64 2.04", "O 1.93 1.71 0.91", "H -1.81 3.67 2.41", "H -2.23 2.51 3.68", "H -1.27 3.94 4.07", "H -0.39 1.64 2.25", "H 0.19 1.88 3.90", "H 0.54 3.94 1.66", "H 1.22 4.04 3.27", "H 2.93 3.33 1.66", "H 2.64 2.03 2.83", "H 1.55 0.88 1.25"], "nearest_atoms_of_the_slab": ["O 0.00 0.00 0.00", "Mo 3.11 1.69 -1.13", "O 4.55 2.60 0.01", "Mo 0.51 1.68 -1.12", "O -0.95 2.59 -0.02", "O 3.62 5.15 -0.02", "O -1.84 5.16 -0.02", "Mo -0.41 4.22 -1.15", "Mo 1.39 -0.94 -1.17", "Mo 2.19 4.36 -1.25", "Mo 5.04 4.20 -1.14", "O 0.89 -2.55 -0.02", "Mo 4.00 -0.81 -1.21"]}}, "as_the_other_functionals_relaxed_it": {"rev-vdW-DF2": {"lattice_longer_by_percent": 0.1, "bond_from_its_O_to_Mo_ang": 2.37}, "vdW-DF2": {"lattice_longer_by_percent": 2.7, "binding": "Its O is bonded to 1 Mo of the surface.", "bond_from_its_O_to_Mo_ang": 2.42}}, "orbital_levels_from_the_vacuum_eV": {"about": "An empty level within 1.2 eV of the vacuum is left out.", "r²SCAN+rVV10": {"free_adsorbate": {"highest_filled": -6.48}}}, "runs_below": "They are those on the slab with its adsorbate, and any that ran out of memory. The references' had like inputs, and are left out with their warnings. The first steps were stopped after six on purpose, which the DFT code can call a failure.", "run_times": ["relaxations with a learned potential, and not DFT (87 atoms): 36 s on one shared H100.", "search for poses with the learned potential PET-MAD-S 1.6.0 and D3 (87 atoms): 1,147 s on 16 vCPUs (AMD EPYC).", "r²SCAN+rVV10 first steps from several poses in the DFT code, 3 runs (87 atoms): 1,283 to 2,882 s each on 8 vCPUs (AMD EPYC).", "r²SCAN+rVV10 relaxation, 5 runs (87 atoms): 231 to 2,294 s each on 8 vCPUs (AMD EPYC).", "r²SCAN+rVV10 single point, 5 runs (87 atoms): 245 to 436 s each on 16 vCPUs (AMD EPYC).", "run in the DFT code that needed more memory, 2 runs: 249 to 353 s each on 8 vCPUs (AMD EPYC).", "rev-vdW-DF2 relaxation (87 atoms): 777 s on 8 vCPUs (AMD EPYC).", "rev-vdW-DF2 single point (87 atoms): 89 s on 16 vCPUs (AMD EPYC).", "vdW-DF2 relaxation (87 atoms): 1,114 s on 16 vCPUs (AMD EPYC).", "vdW-DF2 single point (87 atoms): 106 s on 16 vCPUs (AMD EPYC)."]}